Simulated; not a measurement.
{"series": "Core levels of the products of the adsorption of MoCl5 on the metals, nitrides and oxides that meet in selective deposition", "what_changes": "the surface", "about": "These values are gathered from the members' own records, and the series may have further members that aren't given here. A pair of members is compared in the methods that have both. The methods disagree on it if two put it in opposite orders, each by more than any stated margin, and it's otherwise too close to tell if one is within that margin. Signs are counted likewise. A percentage is null where the mean size is within the margin. Agreement between methods doesn't show that they're right.", "quantities": [{"quantity": "Mo 3d5/2 binding energy from the Fermi level, in eV", "methods_and_checks": ["Plane-wave PAW DFT in VASP 6.6.1, as the difference of total energies with and without a core hole, corrected on a surface for the hole's periodic images. Each functional takes the same structure, which r²SCAN+rVV10 in our DFT code relaxed, mostly from a learned potential's proposal. Each element's binding energies are tied to one measured line, so the functionals' agreement on their size shows little, and it's their changes between members that test them. The runs have a frozen core, and on our test molecules r²SCAN's 2p shifts of Al, Si, P and S were on average 6 to 7% larger than all-electron PySCF's, by up to 0.6 eV, and some metals' were off by as large a share or more. A small shift whose initial- and final-state parts nearly cancel can be off by a larger one. A member with unlike atoms of an element gives the sort that its note names. Unless the quantity names an element, that atom can be of another element from one member to the next, as the one that binds comes first. Outside metals each face has its own zero, its vacuum level, so a change of binding energy between faces includes that of their potentials, and spectra wouldn't show it as it stands. Members can differ in their site and coverage, and their own records have the known errors."], "members": [{"member": "bare Co(0001)", "note": "3d5/2 of Mo in Cl4Mo, bonded to 4 Cl, and to 5 Co of the surface; its own record has a doubt; its sort is unchecked against measurements", "r²SCAN": 227.91, "RPBE": 228.04, "PBEsol": 228.1}, {"member": "Ru(0001), with a quarter layer of O in hcp hollows (2×2)", "note": "3d5/2 of Mo in Cl4Mo, bonded to 4 Cl, and to 3 Ru of the surface; its sort is unchecked against measurements", "r²SCAN": 228.65, "RPBE": 228.51, "PBEsol": 228.5}, {"member": "bare Mo(110)", "note": "3d5/2 of Mo in ClMo, bonded to Cl, and to 4 Mo of the surface; its sort is unchecked against measurements", "r²SCAN": 227.36, "RPBE": 227.34, "PBEsol": 227.35}, {"member": "Mo(110), with half a layer of O in threefold hollows (2×1)", "note": "3d5/2 of Mo in Cl4Mo, bonded to 4 Cl, and to 2 O of the surface; its own record has a doubt; its sort is unchecked against measurements", "r²SCAN": 228.74, "RPBE": 228.72, "PBEsol": 228.71}, {"member": "bare W(110)", "note": "3d5/2 of Mo in Cl2Mo, bonded to 2 Cl, and to 4 W of the surface; its sort is unchecked against measurements", "r²SCAN": 227.59, "RPBE": 227.54, "PBEsol": 227.55}], "agreement": {"margin": 0.1, "all methods": {"on_each_member's_sign": {"agree": 5, "disagree": 0}, "on_each_pair's_order": {"agree": 9, "disagree": 0, "too_close_to_tell": 1}}, "RPBE against r²SCAN": {"on_each_member's_sign": {"agree": 5, "disagree": 0}, "on_each_pair's_order": {"agree": 9, "disagree": 0, "too_close_to_tell": 1}, "mean_difference": -0.02, "mean_absolute_difference_as_percent_of_the_mean_size": 0.0, "mean_absolute_difference_in_changes_between_members_as_percent_of_their_mean_size": 14.9}, "PBEsol against r²SCAN": {"on_each_member's_sign": {"agree": 5, "disagree": 0}, "on_each_pair's_order": {"agree": 9, "disagree": 0, "too_close_to_tell": 1}, "mean_difference": -0.008, "mean_absolute_difference_as_percent_of_the_mean_size": 0.0, "mean_absolute_difference_in_changes_between_members_as_percent_of_their_mean_size": 18.6}}}, {"quantity": "Cl 2p3/2 binding energy from the Fermi level, in eV", "methods_and_checks": ["Plane-wave PAW DFT in VASP 6.6.1, as the difference of total energies with and without a core hole, corrected on a surface for the hole's periodic images. Each functional takes the same structure, which r²SCAN+rVV10 in our DFT code relaxed, mostly from a learned potential's proposal. Each element's binding energies are tied to one measured line, so the functionals' agreement on their size shows little, and it's their changes between members that test them. The runs have a frozen core, and on our test molecules r²SCAN's 2p shifts of Al, Si, P and S were on average 6 to 7% larger than all-electron PySCF's, by up to 0.6 eV, and some metals' were off by as large a share or more. A small shift whose initial- and final-state parts nearly cancel can be off by a larger one. A member with unlike atoms of an element gives the sort that its note names. Unless the quantity names an element, that atom can be of another element from one member to the next, as the one that binds comes first. Outside metals each face has its own zero, its vacuum level, so a change of binding energy between faces includes that of their potentials, and spectra wouldn't show it as it stands. Members can differ in their site and coverage, and their own records have the known errors."], "members": [{"member": "bare Co(0001)", "note": "2p3/2 of Cl, bonded to 3 Co of the surface; its sort is unchecked against measurements", "r²SCAN": 198.49, "RPBE": 198.55, "PBEsol": 198.59}, {"member": "Ru(0001), with a quarter layer of O in hcp hollows (2×2)", "note": "2p3/2 of Cl, bonded to 3 Ru of the surface; its sort is unchecked against measurements", "r²SCAN": 198.35, "RPBE": 198.45, "PBEsol": 198.52}, {"member": "bare Mo(110)", "note": "2p3/2 of Cl, bonded to 3 Mo of the surface; its sort is unchecked against measurements", "r²SCAN": 199.36, "RPBE": 199.39, "PBEsol": 199.45}, {"member": "Mo(110), with half a layer of O in threefold hollows (2×1)", "note": "2p3/2 of Cl, bonded to 3 Mo of the surface; its sort is unchecked against measurements", "r²SCAN": 198.84, "RPBE": 198.93, "PBEsol": 198.99}, {"member": "bare W(110)", "note": "2p3/2 of Cl, bonded to 3 W of the surface; its sort is unchecked against measurements", "r²SCAN": 199.45, "RPBE": 199.5, "PBEsol": 199.53}], "agreement": {"margin": 0.1, "all methods": {"on_each_member's_sign": {"agree": 5, "disagree": 0}, "on_each_pair's_order": {"agree": 8, "disagree": 0, "too_close_to_tell": 2}}, "RPBE against r²SCAN": {"on_each_member's_sign": {"agree": 5, "disagree": 0}, "on_each_pair's_order": {"agree": 8, "disagree": 0, "too_close_to_tell": 2}, "mean_difference": 0.066, "mean_absolute_difference_as_percent_of_the_mean_size": 0.0, "mean_absolute_difference_in_changes_between_members_as_percent_of_their_mean_size": 5.9}, "PBEsol against r²SCAN": {"on_each_member's_sign": {"agree": 5, "disagree": 0}, "on_each_pair's_order": {"agree": 8, "disagree": 0, "too_close_to_tell": 2}, "mean_difference": 0.118, "mean_absolute_difference_as_percent_of_the_mean_size": 0.1, "mean_absolute_difference_in_changes_between_members_as_percent_of_their_mean_size": 7.8}}}, {"quantity": "shift from the substrate's own line, of a surface atom that the species has changed, in eV", "methods_and_checks": ["Plane-wave PAW DFT in VASP 6.6.1, as the difference of total energies with and without a core hole, corrected on a surface for the hole's periodic images. Each functional takes the same structure, which r²SCAN+rVV10 in our DFT code relaxed, mostly from a learned potential's proposal. Each element's binding energies are tied to one measured line, so the functionals' agreement on their size shows little, and it's their changes between members that test them. The runs have a frozen core, and on our test molecules r²SCAN's 2p shifts of Al, Si, P and S were on average 6 to 7% larger than all-electron PySCF's, by up to 0.6 eV, and some metals' were off by as large a share or more. A small shift whose initial- and final-state parts nearly cancel can be off by a larger one. A member with unlike atoms of an element gives the sort that its note names. Unless the quantity names an element, that atom can be of another element from one member to the next, as the one that binds comes first. Outside metals each face has its own zero, its vacuum level, so a change of binding energy between faces includes that of their potentials, and spectra wouldn't show it as it stands. Members can differ in their site and coverage, and their own records have the known errors."], "members": [{"member": "bare Co(0001)", "note": "2p3/2 of surface Co bonded to 9 Co, and to Mo of the species; its own record has a doubt; its sort is unchecked against measurements", "r²SCAN": 0.17, "RPBE": 0.24, "PBEsol": 0.25}, {"member": "Ru(0001), with a quarter layer of O in hcp hollows (2×2)", "note": "3d5/2 of surface Ru bonded to 9 Ru, and to Cl of the species; its sort is unchecked against measurements", "r²SCAN": -0.42, "RPBE": -0.38, "PBEsol": -0.35}, {"member": "bare Mo(110)", "note": "3d5/2 of surface Mo bonded to 10 Mo, and to Mo of the species; its sort is unchecked against measurements", "r²SCAN": -0.39, "RPBE": -0.39, "PBEsol": -0.39}, {"member": "Mo(110), with half a layer of O in threefold hollows (2×1)", "note": "3d5/2 of surface Mo bonded to O and 10 Mo, and to Cl of the species; its sort is unchecked against measurements", "r²SCAN": 0.22, "RPBE": 0.17, "PBEsol": 0.17}, {"member": "bare W(110)", "note": "4f7/2 of surface W bonded to 10 W, and to Cl of the species; its sort is unchecked against measurements", "r²SCAN": -0.22, "RPBE": -0.21, "PBEsol": -0.19}, {"member": "hydroxylated α-Al₂O₃(0001), with 15.3 bridging OH per nm²", "note": "1s of surface O bonded to H, and to Mo of the species; its own record has a doubt; its sort is unchecked against measurements", "r²SCAN": 1.24, "HSE06": 1.31, "PBEsol": 1.14}], "agreement": {"margin": 0.1, "all methods": {"on_each_member's_sign": {"agree": 6, "disagree": 0}, "on_each_pair's_order": {"agree": 13, "disagree": 0, "too_close_to_tell": 2}}, "PBEsol against r²SCAN": {"on_each_member's_sign": {"agree": 6, "disagree": 0}, "on_each_pair's_order": {"agree": 13, "disagree": 0, "too_close_to_tell": 2}, "mean_difference": 0.005, "mean_absolute_difference_as_percent_of_the_mean_size": 12.4, "mean_absolute_difference_in_changes_between_members_as_percent_of_their_mean_size": 12.3}, "RPBE against r²SCAN": {"on_each_member's_sign": {"agree": 5, "disagree": 0}, "on_each_pair's_order": {"agree": 8, "disagree": 0, "too_close_to_tell": 2}, "mean_difference": 0.014, "mean_absolute_difference_as_percent_of_the_mean_size": 12.0, "mean_absolute_difference_in_changes_between_members_as_percent_of_their_mean_size": 15.2}}}]}